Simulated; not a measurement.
{"material": "amorphous SiO₂/largely crystalline HfO₂ with an oxide layer of 50% Ca and 50% Sc", "family": "dipole layers between amorphous silica and largely crystalline hafnia", "design": {"dopant": "Sc", "codopant": "Ca", "share": 50}, "added_cations_1e14_per_cm2": {"Ca": 3.63, "Sc": 3.63}, "method": "Learned potentials made this structure. NEP89 quenched the two films, and PET-MAD relaxed them, and then, with every mass set to 25 u, melted the middle of the stack at 5000 K, held it at 3200 K for 4.5 ps, cooled it to 1400 K in 9 ps and then to 100 K, and relaxed it. r²SCAN at 500 eV (PAW, Γ point, dipole correction) then relaxed it for up to 12 steps, towards 0.12 eV/Å. Atoms tagged 0 stayed where the potentials put them, and those tagged 2 moved as one body. The undoped stacks' and crystalline oxides' values were calculated beforehand in the DFT code, with the same PAW files. A threshold shift is the vacuum step of a blank, which is the same stack with a layer of HfO₂, less this stack's.", "check_against_measurements": "This method missed its check: for six elements, differences between mean shifts were 0.32 V off, where 0.25 was allowed and predicting no change gives 0.44. That supports a large change's direction, and not its size. The other quantities are unchecked. No measured shift was compared for Ca. Measured with Sc alone, in other stacks: −0.05 V for a whole film of its oxide, with fixed charge taken out (Adachi et al., ECS Transactions 11(4), 157, 2007).", "limits": "There is no silicon channel, gate metal or fixed charge, and the layer was put at the interface by hand. The potentials have no explicit long-range electrostatics. PET-MAD's energies favour large dipoles more than r²SCAN's do, so it probably exaggerates differences between layers. The slab's free faces can set its gap. The melt's height is fixed by an assumed volume for each oxide, which the added thickness mostly repeats.", "note": "This is one small glass. Its step scatters from glass to glass by 0.6 to 1.2 V, depending on the layer, so only the mean of many is a prediction. A state's shares are as the DFT code divides it among the atoms, and another division would give other shares.", "zero_of_the_shifts": "The blank only adds HfO₂ to HfO₂, which should shift nothing, yet its vacuum step lies 0.26 ± 0.05 V from that of the stack with no layer, for an unknown cause. So the zero of these shifts is unsure by about that much, and those from the blank were mostly more negative than the measured ones.", "threshold_shift_of_all_cells_V": {"mean": -0.496, "standard_error": 0.076, "cells": 128, "mean_from_the_stack_with_no_layer": -0.231}, "r2SCAN": {"vacuum_step_hafnia_less_silica_eV": -0.747, "slab_gap_eV": 4.09, "highest_filled_state_shares": {"O": 0.94, "Si": 0.01, "Hf": 0.04, "Ca": 0.01, "Sc": 0.0}, "lowest_empty_state_shares": {"O": 0.39, "Si": 0.0, "Hf": 0.58, "Ca": 0.0, "Sc": 0.03}, "threshold_shift_V": -1.159, "largest_force_left_eV_per_angstrom": 0.115, "dopants": {"Ca": {"effective_coordination_number": 4.09, "oxygen_bond_angstrom": 2.311, "share_of_its_oxygens_on_Si": 0.69, "share_of_its_oxygens_on_Hf": 0.5}, "Sc": {"effective_coordination_number": 5.06, "oxygen_bond_angstrom": 2.087, "share_of_its_oxygens_on_Si": 0.17, "share_of_its_oxygens_on_Hf": 0.94}}, "Si_O_Si_bridges": 40, "oxygens_on_one_Si": 16, "O_O_bonds": 0}, "structure_from_the_learned_potentials": {"cell_angstrom": [10.5, 10.5, 29.0], "elements": "O O O O O Si O Si O O O O Si O Si O Si O Si O O O O Si O Si Si Si O Si O O O Si O Si Si O Si Si O O Si O O Si O Si O O O O O O O Si Si O O O O Si O O O O O O Si O O Si O Hf O O O O Hf Hf O O Hf O O Hf O O Hf O Hf O O O O O Hf O Hf O O O O O O O Hf O O O Hf Hf Hf O O Hf O Hf Hf O O O Hf Hf Hf O O O O O O Hf Hf Hf O O Hf O O O O O O Hf O O O O Ca Sc Ca O Sc Ca O O Ca O O Sc Sc O", "tags": "000101110101011001100000000101101110000000101101110011000101111110111101122221211211221121212222121122221221211221121212221111222112111211111212111111111111111111", "positions_angstrom": [[1.98, 3.914, 8.064], [7.871, 2.614, 8.182], [5.545, 5.747, 6.686], [5.47, 8.298, 10.616], [4.013, 0.08, 6.106], [3.23, 10.348, 12.248], [3.805, 3.862, 10.927], [0.583, 4.742, 11.908], [9.98, 6.447, 5.304], [7.282, 0.252, 15.164], [4.756, 4.007, 8.454], [7.103, 0.481, 11.903], [0.583, 4.335, 8.794], [7.405, 9.743, 9.598], [3.916, 8.006, 10.864], [0.914, 9.46, 9.043], [7.845, 2.907, 6.567], [0.233, 3.231, 12.197], [2.301, 10.138, 9.531], [8.814, 4.104, 6.046], [8.344, 1.584, 5.731], [6.611, 7.559, 8.363], [1.002, 4.284, 5.65], [5.262, 9.753, 6.722], [1.362, 9.98, 6.53], [8.335, 0.04, 6.254], [10.143, 5.045, 6.145], [8.775, 0.715, 15.519], [5.351, 8.254, 6.098], [3.424, 4.096, 16.579], [2.769, 0.278, 13.702], [2.798, 0.661, 8.357], [10.238, 5.994, 12.452], [8.205, 10.445, 10.83], [4.552, 0.529, 11.689], [9.176, 7.733, 5.943], [5.084, 4.227, 6.884], [10.095, 8.07, 7.239], [2.203, 3.553, 6.476], [0.196, 9.522, 7.595], [6.27, 3.27, 6.316], [4.989, 9.603, 8.309], [5.85, 1.485, 11.78], [9.394, 0.018, 7.509], [8.888, 1.35, 10.339], [5.141, 3.764, 9.987], [2.123, 1.965, 6.171], [3.509, 5.201, 11.781], [1.82, 0.01, 16.574], [6.026, 5.038, 10.379], [6.756, 10.362, 6.593], [8.835, 9.25, 5.325], [3.479, 6.478, 10.784], [9.409, 9.623, 11.456], [10.26, 2.956, 8.966], [2.582, 0.539, 6.758], [6.294, 7.138, 6.816], [3.12, 8.774, 9.701], [7.734, 7.048, 6.135], [4.532, 5.532, 12.993], [8.36, 3.974, 10.437], [7.504, 5.247, 11.044], [8.103, 6.649, 10.682], [2.099, 5.102, 12.549], [2.096, 0.237, 11.061], [10.331, 5.324, 7.747], [5.852, 2.346, 10.373], [0.76, 5.088, 10.229], [8.769, 2.732, 9.523], [5.782, 2.457, 13.042], [3.7, 4.014, 6.068], [6.135, 8.823, 9.241], [5.111, 5.202, 19.974], [1.776, 7.455, 22.168], [5.274, 0.772, 23.696], [0.026, 1.086, 21.869], [5.273, 3.579, 23.634], [1.64, 4.776, 18.961], [8.777, 2.205, 22.163], [3.311, 9.761, 15.402], [7.089, 2.662, 17.951], [1.774, 0.772, 23.691], [3.538, 3.926, 19.532], [7.813, 7.956, 14.98], [5.277, 8.832, 23.642], [5.277, 7.456, 22.172], [4.701, 8.289, 15.082], [1.812, 8.309, 15.142], [3.527, 10.121, 23.267], [1.743, 7.571, 20.103], [0.028, 10.123, 23.265], [3.29, 2.74, 17.554], [3.525, 1.087, 21.876], [8.776, 6.02, 23.693], [5.271, 6.019, 23.696], [7.03, 8.864, 21.691], [0.016, 8.57, 19.531], [0.026, 6.339, 21.874], [8.615, 1.214, 18.369], [4.296, 3.952, 15.253], [1.774, 6.019, 23.689], [3.525, 6.339, 21.873], [1.772, 3.58, 23.628], [7.025, 6.34, 21.88], [7.009, 5.273, 18.112], [3.519, 3.609, 21.678], [0.023, 4.868, 23.258], [4.836, 0.137, 16.366], [0.025, 8.86, 21.688], [8.73, 7.579, 20.031], [0.162, 3.414, 19.58], [3.522, 4.869, 23.26], [5.274, 2.205, 22.167], [8.738, 2.548, 20.029], [1.973, 2.444, 20.039], [7.027, 10.122, 23.272], [5.117, 2.571, 19.832], [1.774, 2.204, 22.16], [7.248, 8.928, 19.538], [1.779, 8.83, 23.637], [8.774, 3.581, 23.632], [0.021, 3.61, 21.675], [8.184, 4.174, 16.801], [6.485, 8.987, 15.816], [0.554, 5.745, 17.356], [3.74, 7.715, 17.98], [7.024, 3.613, 21.681], [7.026, 1.09, 21.882], [8.777, 8.832, 23.645], [7.282, 4.981, 12.641], [3.837, 0.204, 18.914], [7.024, 4.87, 23.265], [5.362, 6.543, 18.422], [3.301, 8.861, 19.507], [6.774, 0.198, 18.707], [8.78, 0.773, 23.693], [5.813, 4.218, 13.871], [9.641, 4.64, 18.36], [5.357, 7.939, 20.023], [9.996, 0.26, 14.55], [0.206, 7.726, 17.626], [3.534, 8.863, 21.686], [9.708, 5.333, 15.965], [8.777, 7.458, 22.173], [7.089, 4.711, 15.274], [1.461, 9.928, 19.272], [3.412, 8.707, 12.251], [4.185, 4.986, 17.712], [10.003, 7.514, 10.758], [6.746, 3.857, 19.61], [3.04, 6.545, 14.546], [6.659, 8.107, 17.736], [2.003, 1.07, 18.315], [8.662, 6.164, 14.073], [0.096, 1.9, 18.291], [2.094, 4.988, 16.194], [0.082, 1.067, 12.452], [9.053, 10.062, 19.534], [9.159, 10.319, 16.894], [0.333, 9.316, 16.009], [5.245, 1.266, 17.994], [8.808, 2.238, 16.149]]}, "structure_after_r2SCAN": {"cell_angstrom": [10.5, 10.5, 29.0], "elements": "O O O O O Si O Si O O O O Si O Si O Si O Si O O O O Si O Si Si Si O Si O O O Si O Si Si O Si Si O O Si O O Si O Si O O O O O O O Si Si O O O O Si O O O O O O Si O O Si O Hf O O O O Hf Hf O O Hf O O Hf O O Hf O Hf O O O O O Hf O Hf O O O O O O O Hf O O O Hf Hf Hf O O Hf O Hf Hf O O O Hf Hf Hf O O O O O O Hf Hf Hf O O Hf O O O O O O Hf O O O O Ca Sc Ca O Sc Ca O O Ca O O Sc Sc O", "tags": "000101110101011001100000000101101110000000101101110011000101111110111101122221211211221121212222121122221221211221121212221111222112111211111212111111111111111111", "positions_angstrom": [[1.98, 3.914, 8.064], [7.871, 2.614, 8.182], [5.545, 5.747, 6.686], [5.452, 8.287, 10.621], [4.013, 0.08, 6.106], [3.203, 10.387, 12.237], [3.789, 3.908, 10.926], [0.556, 4.754, 11.904], [9.98, 6.447, 5.304], [7.241, 0.356, 15.141], [4.756, 4.007, 8.454], [7.082, 0.534, 11.92], [0.583, 4.335, 8.794], [7.383, 9.751, 9.625], [3.893, 8.029, 10.872], [0.914, 9.46, 9.043], [7.845, 2.907, 6.567], [0.191, 3.247, 12.18], [2.29, 10.153, 9.532], [8.814, 4.104, 6.046], [8.344, 1.584, 5.731], [6.611, 7.559, 8.363], [1.002, 4.284, 5.65], [5.262, 9.753, 6.722], [1.362, 9.98, 6.53], [8.335, 0.04, 6.254], [10.143, 5.045, 6.145], [8.723, 0.83, 15.528], [5.351, 8.254, 6.098], [3.331, 4.256, 16.568], [2.723, 0.352, 13.674], [2.798, 0.661, 8.357], [10.196, 5.999, 12.444], [8.176, 10.477, 10.851], [4.531, 0.55, 11.671], [9.176, 7.733, 5.943], [5.084, 4.227, 6.884], [10.095, 8.07, 7.239], [2.203, 3.553, 6.476], [0.196, 9.522, 7.595], [6.27, 3.27, 6.316], [4.989, 9.603, 8.309], [5.816, 1.523, 11.797], [9.394, 0.018, 7.509], [8.865, 1.369, 10.338], [5.128, 3.802, 9.992], [2.123, 1.965, 6.171], [3.466, 5.24, 11.782], [1.76, 0.143, 16.572], [6.012, 5.086, 10.344], [6.756, 10.362, 6.593], [8.835, 9.25, 5.325], [3.412, 6.515, 10.784], [9.379, 9.653, 11.481], [10.26, 2.956, 8.966], [2.582, 0.539, 6.758], [6.294, 7.138, 6.816], [3.118, 8.8, 9.701], [7.734, 7.048, 6.135], [4.503, 5.604, 12.972], [8.347, 4.008, 10.411], [7.483, 5.268, 11.028], [8.077, 6.683, 10.696], [2.064, 5.108, 12.55], [2.072, 0.261, 11.05], [10.331, 5.324, 7.747], [5.836, 2.39, 10.399], [0.749, 5.088, 10.227], [8.765, 2.749, 9.523], [5.694, 2.483, 13.067], [3.7, 4.014, 6.068], [6.126, 8.816, 9.25], [5.007, 5.38, 19.97], [1.669, 7.643, 22.157], [5.166, 0.96, 23.684], [-0.082, 1.274, 21.858], [5.165, 3.767, 23.622], [1.542, 4.936, 18.936], [8.669, 2.393, 22.152], [3.255, 9.89, 15.413], [7.0, 2.823, 17.939], [1.666, 0.961, 23.679], [3.438, 4.1, 19.527], [7.684, 8.018, 14.959], [5.17, 9.02, 23.63], [5.17, 7.644, 22.161], [4.632, 8.409, 15.102], [1.758, 8.43, 15.135], [3.419, 10.309, 23.256], [1.641, 7.744, 20.09], [-0.08, 10.311, 23.254], [3.182, 2.903, 17.532], [3.418, 1.275, 21.864], [8.669, 6.208, 23.682], [5.164, 6.207, 23.684], [6.922, 9.052, 21.679], [-0.079, 8.741, 19.525], [-0.082, 6.527, 21.862], [8.526, 1.368, 18.361], [4.21, 4.107, 15.242], [1.667, 6.207, 23.677], [3.418, 6.528, 21.862], [1.665, 3.768, 23.617], [6.918, 6.528, 21.869], [6.905, 5.424, 18.085], [3.412, 3.797, 21.667], [-0.084, 5.056, 23.246], [4.771, 0.3, 16.343], [-0.082, 9.048, 21.676], [8.632, 7.752, 20.019], [0.065, 3.579, 19.569], [3.414, 5.057, 23.248], [5.167, 2.393, 22.155], [8.636, 2.713, 20.014], [1.875, 2.619, 20.028], [6.92, 10.31, 23.26], [5.011, 2.747, 19.801], [1.667, 2.392, 22.148], [7.148, 9.095, 19.532], [1.672, 9.018, 23.626], [8.667, 3.769, 23.62], [-0.087, 3.798, 21.663], [8.1, 4.317, 16.794], [6.428, 9.108, 15.815], [0.457, 5.898, 17.334], [3.652, 7.894, 17.958], [6.916, 3.802, 21.669], [6.918, 1.278, 21.87], [8.67, 9.02, 23.634], [7.232, 4.971, 12.615], [3.746, 0.363, 18.903], [6.916, 5.058, 23.253], [5.267, 6.706, 18.412], [3.205, 9.027, 19.496], [6.685, 0.349, 18.669], [8.673, 0.961, 23.681], [5.748, 4.267, 13.858], [9.546, 4.797, 18.341], [5.253, 8.109, 20.012], [9.948, 0.374, 14.564], [0.115, 7.881, 17.618], [3.427, 9.051, 21.674], [9.628, 5.471, 15.937], [8.67, 7.647, 22.162], [7.018, 4.793, 15.241], [1.362, 10.096, 19.257], [3.386, 8.747, 12.252], [4.107, 5.144, 17.692], [9.975, 7.542, 10.799], [6.646, 4.022, 19.594], [3.033, 6.683, 14.558], [6.579, 8.25, 17.741], [1.906, 1.231, 18.302], [8.573, 6.238, 14.039], [0.004, 2.065, 18.288], [2.012, 5.161, 16.179], [0.068, 1.095, 12.478], [8.951, 10.232, 19.53], [9.095, 10.437, 16.9], [0.284, 9.427, 16.026], [5.158, 1.424, 17.981], [8.728, 2.355, 16.163]]}, "run_times": ["melt and quench of 2 cells with the learned potential PET-MAD, 64 runs (162 atoms): 2,606 to 8,072 s each on 4 vCPUs (AMD EPYC, Intel Xeon).", "r²SCAN relaxation, 128 runs (162 atoms): 84 to 991 s each on 16 vCPUs (AMD EPYC, Intel Xeon).", "HSE06 single point, 4 runs (162 atoms): 425 to 813 s each on 16 vCPUs (AMD EPYC, Intel Xeon)."]}